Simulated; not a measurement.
{"formula": "HgZnSe2", "space_group": "Pna2_1", "property": "point defect", "of": {"defect": "interstitial Hg"}, "method": {"name": "HSE06 supercell at one k-point, with the atoms held where r²SCAN+rVV10 left them after a search in PBEsol, and corrected for its size", "program": "VASP 6.6.1, with our DFT code for the band gap and the permittivities, and pydefect 0.10.1 for the correction", "known_error": "This sort of defect wasn't checked systematically, but donors' levels deeper than 0.1 eV were 0.3 eV from measured ones on average, and anion vacancies' 0.5 eV."}, "notes": ["Charges from +2 to 0 were calculated, in a supercell of 48 atoms whose images lie 9.9 Å apart. There, at one mean-value k-point, away from Γ, VASP relaxed seven defect structures with PBEsol, and then, with r²SCAN+rVV10, the best at each charge that the defect held. A relaxation stops, often at its first step in the second functional, once it is predicted to gain under 4 meV more in the first or 8 meV in the second, and that gain is counted. One that runs out of steps may have up to 50 meV left. The size correction (after Kumagai and Oba) uses a static permittivity of 13.9 to 15.2 by axis.", "Each charge's spin was chosen at a k-point that splits degenerate levels, and in PBEsol unless another came close there, so a higher one may be the true one. Only its likeliest places were calculated, so a lower one may have been missed. Only the nearest neighbours are listed, so longer bonds may be left out.", "The remaining notes are on the crystal's structure and ground state.", "Without spin–orbit coupling, a narrow gap in r²SCAN+rVV10 of a compound of Sb, Te, Hg or Tl can be too wide as well as too narrow."], "caution": "Some of these results are doubtful; see the notes after them.", "structure": {"cell": {"a": 7.162, "b": 8.323, "c": 6.83}, "sites": [["Hg", "4a", 0.0875, 0.1241, 0], ["Zn", "4a", 0.0788, 0.6255, 0.0027], ["Se", "4a", 0.0678, 0.6113, 0.6452], ["Se", "4a", 0.0963, 0.1387, 0.6113]], "relaxed_in": "r²SCAN+rVV10", "starting_structure": "a calculated one from the Alexandria database"}, "values": {"host_band_gap_eV": 1.07, "stable_charges": [2, 1, 0], "further_charges_may_be_stable": true, "transition_levels": [{"charges": "+2/+1", "above_valence_band_eV": 0.92, "below_conduction_band_eV": 0.15}, {"charges": "+1/0", "above_valence_band_eV": null, "below_conduction_band_eV": null}]}, "ground_state": {"method": "r²SCAN+rVV10", "program": "our DFT code", "energy_above_hull_meV_per_atom": 20, "magnetic_order": "none"}, "notes_on_the_results": {"notes": ["VASP then ran HSE06 on three of the defect's structures and on the perfect cell, with the atoms held. Those are the states that were stable in r²SCAN or might become so, and the hybrid hasn't tested any other charge. The valence-band top is the perfect cell's highest level, moved by r²SCAN's step from its k-point to the true top, and the gap of 1.1 eV is HSE06's by our DFT code. These values leave out spin–orbit coupling, which narrows the ground state's gap by 0.10 eV.", "As the Fermi level rises through the gap, the defect's charge goes from +2 to +1, then 0. (+2/+1) lies 0.92 eV above the valence-band top and 0.15 eV below the conduction-band bottom. (+1/0) isn't settled: at a charge of 0, a further electron may well be held like the one before it, but this method can't show by how much. It isn't known whether the defect can turn negative.", "Counting from the valence-band top, the study from r²SCAN+rVV10's energies, in the same gap, has (+2/+1) at 0.78 eV; (+1/0) at 0.91 eV.", "At a charge of +2, it has 5 Se at 2.69 to 3.09 Å, 2 Zn at 2.84 to 3.00 Å and 1 Hg at 2.92 Å. At a charge of +1, with one unpaired electron and 38% of the atoms' spin on one Hg, it has 6 Se at 2.79 to 3.35 Å, 3 Zn at 2.82 to 3.24 Å and 3 Hg at 2.90 to 3.28 Å.", "These further numbers aren't settled. By HSE06's own states, at +2, +1 and 0, (+1/0) lies 0.00 eV inside the conduction band.", "Another form of this crystal is 3 meV per atom lower, so this one may be unstable to a distortion that this supercell can't hold."]}, "run_times": {"this_property": ["Our DFT code, r²SCAN single point, 2 runs (16 atoms): 31 s (36 k-points) and 46 s (96 k-points) on 4 vCPUs (AMD EPYC).", "Our DFT code, r²SCAN single point with band energies (16 atoms, 72 k-points, bands at 93 k-points): 37 s on 16 vCPUs (AMD EPYC).", "Our DFT code, r²SCAN single point with band energies, 2 runs (16 atoms, bands at 4 k-points): 30 s (54 k-points) and 61 s (72 k-points) on 4 vCPUs (AMD EPYC).", "Our DFT code, HSE06 single point (16 atoms, 54 k-points): 2.6 min on 32 vCPUs (AMD EPYC).", "Our DFT code, r²SCAN DFPT Γ-point phonons, permittivity and Born charges with their ground state (16 atoms, 96 k-points, further k-points of its own for the field's response): 5.2 min on 16 vCPUs (AMD EPYC).", "pydefect, finite-size charge corrections, 9 runs: 2 to 3 s each on 4 vCPUs (AMD EPYC), summing to 20 s.", "Its runs, timed or not, include those on the perfect crystal, and the semilocal search for the defect's structures."]}}